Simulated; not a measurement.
{"formula": "CsSrVS4", "space_group": "P2_1/m", "property": "spin–orbit splittings at the band edges", "method": {"name": "r²SCAN with spin–orbit coupling", "program": "dft", "known_error": "In our tests on 11 semiconductors with no atom heavier than tellurium, r²SCAN's split-off energies were typically 5% under the measured ones (in Carrier and Wei, arXiv:cond-mat/0403409), while its gaps are usually too narrow, and its spin splittings have had only one test against measurement (Sakano et al., arXiv:1205.3005)."}, "notes": ["The bands, and so the gap, were made self-consistent with spin–orbit coupling, with no atom moved.", "The crystal has an inversion, which with time reversal keeps every level twofold, so no band's spins are split.", "Coordinates of k are in the reciprocal axes of the conventional cell.", "The remaining notes are on the crystal's structure and ground state.", "The gap in r²SCAN+rVV10 is typically 20 to 30% too narrow, by our tests."], "structure": {"cell": {"a": 6.498, "b": 6.782, "c": 9.597, "beta": 109.87}, "sites": [["Cs", "2e", 0.1899, 0.25, 0.4213], ["Sr", "2e", 0.2764, 0.25, 0.966], ["V", "2e", 0.6842, 0.25, 0.8131], ["S", "2e", 0.8694, 0.25, 0.0455], ["S", "2e", 0.8922, 0.25, 0.6823], ["S", "4f", 0.5273, 0.4981, 0.2336]], "relaxed_in": "r²SCAN+rVV10", "starting_structure": "a calculated one from the Alexandria database"}, "values": {"r²SCAN_gap_without_the_coupling_eV": 1.7, "r²SCAN_gap_with_the_coupling_eV": 1.7, "valence_top_at": "near k = (0.38, 0, −0.54)", "conduction_bottom_at": "Γ", "valence_spin_splitting_meV": 0, "valence_spin_splitting_coefficient_α_eV_Å": 0, "conduction_spin_splitting_meV": 0, "conduction_spin_splitting_coefficient_α_eV_Å": 0}, "ground_state": {"method": "r²SCAN+rVV10", "program": "dft", "energy_above_hull_meV_per_atom": 0, "magnetic_order": "none"}, "notes_on_the_results": {"notes": ["Without the coupling, neither edge is a threefold level that lies clear of the other bands, so no split-off energy is given."]}, "run_times": {"this_property": ["r²SCAN single point, 2 runs (14 atoms): 12 s (24 k-points) and 24 s (96 k-points) on 4 vCPUs (AMD EPYC).", "r²SCAN single point with band energies, 3 runs (14 atoms, 24 k-points): from 9 s (bands at 51 k-points) to 14 s (bands at 85 k-points) on 16 vCPUs (AMD EPYC), summing to 33 s.", "r²SCAN single point with band energies (14 atoms, 24 k-points, bands at 10 k-points): 13 s on 4 vCPUs (AMD EPYC).", "r²SCAN+SOC single point with band energies (14 atoms, 24 k-points, with a search for the band edges over many further k-points): 14 s on 16 vCPUs (AMD EPYC).", "Together these used 16 vCPU-minutes."]}}